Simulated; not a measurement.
{"formula": "Mn3Co", "space_group": "Immm", "property": "magnetic moments under pressure", "method": {"name": "r²SCAN, from cells of slightly less and more volume with the shape and atoms relaxed, at 0 K", "program": "dft", "known_error": "In our tests of r²SCAN on three strongly magnetic metals, the net moment's fall with pressure was within 12% of the measured one in two of them, but three times too small in YFe₂, and in 29 crystals whose d ln m/d ln V was 1 or more, another meta-GGA found no magnetic order in half, and typically differed by a factor of two in the rest."}, "notes": ["r²SCAN can give V, Cr or Mn moments that are too large, or that the real metal lacks, and may then make it far too soft. In one test, on ten metals in which a third or more of the atoms were of those elements and had at least 1 μB, three bulk moduli were 24 to 43% below the measured ones, and the rest within 18%.", "The remaining notes are on the crystal's structure and ground state.", "r²SCAN puts the magnetic metals Cr, Fe and Co too low in energy beside many of their compounds, so one that has been made can seem unstable, most of all where that element is among its competing phases.", "r²SCAN can give a metal moments that are too large, or that the real one lacks, and can choose the wrong order.", "r²SCAN's large moments on Mn made several metals' volumes over 5% too large in our tests."], "structure": {"cell": {"a": 3.101, "b": 4.113, "c": 8.11}, "sites": [["Mn", "2a", 0, 0, 0], ["Mn", "4j", 0.5, 0, 0.2534], ["Co", "2c", 0.5, 0.5, 0]], "relaxed_in": "r²SCAN", "starting_structure": "a calculated one from the Alexandria database"}, "values": {"log_moment_slope_with_log_volume": 0.67, "hydrostatic_bulk_modulus_GPa": 113}, "ground_state": {"method": "r²SCAN", "program": "dft", "energy_above_hull_meV_per_atom": 46, "magnetic_order": "antiferromagnetic"}, "notes_on_the_results": {"notes": ["With 2% less and more volume (steps of 0.02 in ln V), and the shape and atoms relaxed, in the same magnetic order, the pressure changes by +2.35 and −2.15 GPa, which is a bulk modulus of 113 GPa. Each 1% of volume changes a by 0.28%, b by 0.37% and c by 0.35%.", "The integral of the spin density's size, which is 3.18 μB per atom, changes by −1.37% when squeezed and by +1.32% when stretched, so d ln m/d ln V is 0.67.", "The remaining notes are on the crystal's structure and ground state.", "The crystal's relaxation began in space group Pmmn with 8 atoms in the primitive cell, and ended within 0.03 Å of the higher symmetry of space group Immm."]}, "run_times": {"this_property": ["r²SCAN relaxation in a fixed cell, 9 runs (16 atoms, 432 k-points, spin-polarised): from 22 s (1 step) to 95 s (3 steps) on 16 vCPUs, summing to 7.5 min."]}}